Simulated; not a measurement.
{"film": "amorphous Si₃N₄", "guest": "Co", "charge": "+1", "method": "Plane-wave PAW DFT in our DFT code, at Γ, in fixed periodic cells with one added atom of the guest. Many starts were proposed by a learned potential, and r²SCAN found every structure here, with a cutoff of 330 eV, coarse grids and a held total spin. Energies are single points at those structures, with a free spin and the program's search for lower electronic states, in r²SCAN, r²SCAN+rVV10 and PBEsol at 570 eV, and in HSE06 and DD-PBE0 at 510 eV. (The cutoffs are smooth, and the program's warnings quote their upper ends, 10% higher.) Another method may prefer another site, spin or path than r²SCAN's. DD-PBE0 is PBE0 with 1/ε∞ of exact exchange, here 0.24. A full shell with a wide gap was tested for a magnetic state only in r²SCAN. There is no spin–orbit coupling, and no thermal or zero-point term. A cell's highest filled and lowest empty Kohn–Sham levels are given where they lie at the guest, shifted for its images, which can put them outside the gap.", "cells": "The film is modelled by 6 periodic cells, with no surface, which were chosen from 32 for a low energy, a wide gap and few dangling bonds. First learned NEP potentials quenched them from the melt at a median rate of about 20 K/ps and a chosen density, with springs against gas molecules, and the learned PET-MAD-S 1.6 annealed those. r²SCAN, in an earlier build of our DFT code, then aged each by keeping whichever of over 100 local disturbances lowered it, and r²SCAN+rVV10 relaxed it to zero stress. This record uses 4 of them.", "check_against_measurements": "This film and charge haven't been checked. In the method's main check, which it missed, singly charged ions' barriers in SiO₂ and As₂Se₃ were about a quarter too low. Six looser comparisons were from 56% too low to 31% too high, and four disputed or doubtful measurements were missed by factors of 2 to 9.", "known_errors": "Cells' barriers scatter by a median 21% of their mean. A missed chain leaves a barrier too high, and a missed site too low. Searched twice as hard from another seed, 11 barriers under 2.8 eV moved by a mean of 7% (37% at worst). Higher ones are usually too high: 11 moved by a mean of 12% (39% at worst), mostly downwards. The RPA, at r²SCAN's structures, differed from 113 full shells' barriers by a mean of 4%, and VASP's r²SCAN from 14 barriers by 1%. In cells four times as large, 9 barriers at charge +1 moved by a mean of 1.4%, and 3 other saddles weren't found again. Real films have rarer and deeper traps, and other defects, than a few small cells do.", "film_alone": {"atoms_in_a_cell": {"N": 64, "Si": 48}, "density_g_per_cm3": 3.08, "r²SCAN_permittivity_at_Γ_as_a_median_of_three_cells": {"static": 8.44, "optical": 4.11}, "gap_at_Γ_eV": {"r²SCAN": 3.44, "r²SCAN+rVV10": 3.4, "PBEsol": 2.91, "HSE06": 4.31, "DD-PBE0": 4.98}, "flaws_summed_over_these_cells": {"N with 4 bonds": 14, "N with 2 bonds": 8, "Si with 5 bonds": 6}}, "definitions": "A cell's barrier is the highest top on the lowest chain of hops found that takes the guest from its lowest site to a site at least 10 Å away, and counts from the lowest site. The search, in r²SCAN, pulled the guest from the low sites in many directions, ran elastic bands between some of them, converged the saddles that mattered, and relaxed to both sides of each. The other methods were run only at the first site and r²SCAN's one or two highest tops, so they can miss their own highest. It's that atom's own barrier, with no field and no other defect. The charge is the whole cell's, and the barrier has no correction for its images. The film's strain energy is that of its atoms as they stand, with the guest taken away, over the untouched film. Its lasting change compares the last site with the first, each emptied and relaxed. Two of the film's atoms count as bonded up to 0.33 Å over their covalent radii's sum, unless both are Si, Ge, B or P and they share two or more N, O or C neighbours. A bond is listed as broken or made only if their distance also changes by over 0.5 Å, and a metal's contacts with metals, Si or Ge aren't listed.", "this_charge's_mean_energy_over_the_stablest_at_mid-gap_eV": {"r²SCAN": 0.08, "HSE06": 0.0}, "mean_barrier_eV": {"r²SCAN": 2.54, "r²SCAN+rVV10": 2.58, "PBEsol": 2.28, "HSE06": 2.57, "DD-PBE0": 2.57}, "methods_spread_percent_of_r²SCAN's": 12, "methods_agree_on_the_cells'_order": false, "rates": {"about": "log₁₀ of the rate a second of such a move, from each method's mean barrier, with an assumed prefactor of 10¹³ a second, no field, and the film and the charge unchanged. An error of 0.2 eV is 1.5 powers of ten at 400 °C.", "100 °C": {"r²SCAN": -21.3, "r²SCAN+rVV10": -21.8, "PBEsol": -17.8, "HSE06": -21.7, "DD-PBE0": -21.7, "r²SCAN's_slowest_and_fastest_cells": [-32.2, -13.2]}, "400 °C": {"r²SCAN": -6.0, "r²SCAN+rVV10": -6.3, "PBEsol": -4.1, "HSE06": -6.2, "DD-PBE0": -6.2, "r²SCAN's_slowest_and_fastest_cells": [-12.0, -1.5]}}, "by_cell": {"cell 1": {"search": "296 pulls and 11 bands met 76 sites and 15 converged saddles, in 8,078 force calls, of which the last 4,152 gained little or nothing.", "barrier_eV": {"r²SCAN": 1.94, "r²SCAN+rVV10": 2.01, "PBEsol": 1.66, "HSE06": 2.08, "DD-PBE0": 2.09}, "r²SCAN": {"lowest_site": {"film's_bonds_changed": "none", "neighbours_Å": "N 2.02, N 2.14, N 2.20, N 2.33", "guest's_Bader_charge_e": 0.74, "cell's_moment_μB": 2.0, "guest's_Hirshfeld_moment_μB": 1.88, "highest_filled_level": {"over_the_film's_valence_edge_eV": 0.84, "share_on_the_guest": 0.82}, "film's_strain_energy_eV": 0.46, "atoms_within_3.6_Å_of_the_guest_xyz": "N 0.24 0.53 1.94; N 1.37 -0.06 -1.65; N -0.86 -1.62 -1.21; N -1.41 1.19 -1.42; Si 0.82 -1.66 -1.96; Si -2.18 -0.42 -1.67; Si 1.82 1.45 1.72; Si 0.55 -0.94 2.87; Si -2.61 1.66 -0.24; N -1.91 2.12 1.28; N 2.62 1.71 0.19; N 1.23 -2.22 1.86; Si -1.25 1.27 2.60; Si 2.97 0.47 -0.96; N -1.00 -1.72 2.83; N -3.43 0.11 -0.48; Si -1.24 -3.28 -0.78"}, "highest_top": {"distance_from_the_lowest_site_Å": 7.5, "film's_bonds_changed_since_then": "none", "neighbours_Å": "N 1.78, N 1.92, N 2.05, Si 2.23, N 2.55", "guest's_Bader_charge_e": 0.6, "cell's_moment_μB": 2.0, "guest's_Hirshfeld_moment_μB": 1.78, "lowest_empty_level": {"over_the_film's_valence_edge_eV": 1.11, "share_on_the_guest": 0.73}, "film's_strain_energy_eV": 2.48, "atoms_within_3.6_Å_of_the_guest_xyz": "N 0.07 0.75 1.61; N -0.45 -1.10 -1.51; N 0.13 1.61 -1.27; Si 0.21 -1.47 1.67; Si -0.49 0.47 -2.33; Si 1.10 -2.00 -0.96; N 1.66 -1.80 0.70; Si -1.48 1.50 1.76; Si 0.78 2.28 1.72; Si 1.64 2.33 -1.09; N -2.97 1.07 1.07; N 1.91 2.72 0.60; N -0.69 -2.93 1.63; N 2.94 1.22 -1.30; N 2.14 -1.64 -2.23; N -0.86 3.11 1.46; Si -0.87 -2.63 -2.26; N 0.36 -1.17 3.36"}, "hops": [{"top_eV": 1.17, "neighbours_at_the_top_Å": "N 2.06, N 2.18, N 2.27, N 2.45, Si 2.49", "next_site_eV": 0.64, "neighbours_there_Å": "N 1.97, N 2.01, N 2.05, Si 2.34", "guest_moves_Å": 3.7, "film's_largest_move_Å": 0.2, "lesser_sites_passed": 2}, {"top_eV": 0.92, "neighbours_at_the_top_Å": "N 2.00, N 2.03, N 2.10, Si 2.37, N 2.52", "next_site_eV": 0.52, "neighbours_there_Å": "N 2.04, N 2.09, N 2.11, Si 2.23, N 2.27, Si 2.49, N 2.55", "guest_moves_Å": 1.6, "film's_largest_move_Å": 0.2}, {"top_eV": 1.52, "neighbours_at_the_top_Å": "N 2.19, N 2.37, N 2.49, N 2.50, Si 2.56", "next_site_eV": 0.52, "neighbours_there_Å": "N 2.12, N 2.12, N 2.17", "guest_moves_Å": 3.2, "film's_largest_move_Å": 0.1, "lesser_sites_passed": 1}, {"top_eV": 1.94, "neighbours_at_the_top_Å": "N 1.78, N 1.92, N 2.05, Si 2.23, N 2.55", "next_site_eV": 0.23, "neighbours_there_Å": "N 2.03, N 2.13, N 2.22, N 2.43, Si 2.50", "guest_moves_Å": 6.2, "film's_largest_move_Å": 0.1, "lesser_sites_passed": 3}, {"top_eV": 1.28, "neighbours_at_the_top_Å": "N 1.96, N 2.14, N 2.15, N 2.21, Si 2.31, Si 2.35", "next_site_eV": 0.52, "neighbours_there_Å": "N 2.00, N 2.05, N 2.08, Si 2.21, N 2.24, Si 2.49, N 2.56", "guest_moves_Å": 2.6, "film's_largest_move_Å": 0.1, "lesser_sites_passed": 1}], "film's_bonds_changed_at_the_end": "none", "lasting_change_in_the_film_eV": 0.0}}, "cell 2": {"search": "24 paths that a learned potential proposed, 824 pulls (118 of them drawing together atoms of the film that had lost a bond) and 29 bands met 168 sites and 78 converged saddles, in 22,681 force calls, of which the last 4,022 gained little or nothing. It had gone on from a lower site that was found after it first ended.", "barrier_eV": {"r²SCAN": 2.38, "r²SCAN+rVV10": 2.39, "PBEsol": 2.39, "HSE06": 2.31, "DD-PBE0": 2.31}, "r²SCAN": {"lowest_site": {"film's_bonds_changed": {"broken": {"Si–N": 3}, "made": {"Si–N": 3}}, "neighbours_Å": "N 1.99, N 2.04, N 2.10, N 2.29, Si 2.47", "guest's_Bader_charge_e": 0.77, "cell's_moment_μB": 2.0, "guest's_Hirshfeld_moment_μB": 1.9, "highest_filled_level": {"over_the_film's_valence_edge_eV": 1.32, "share_on_the_guest": 0.81}, "film's_strain_energy_eV": 1.09, "atoms_within_3.6_Å_of_the_guest_xyz": "N -0.48 0.03 -1.94; N -0.79 -1.28 1.39; N 2.07 -0.36 0.09; N 0.40 2.10 0.80; Si 1.96 1.30 0.74; Si 0.51 1.24 -2.39; Si -0.71 1.92 2.15; Si -1.91 -0.75 -2.27; N -1.92 -2.20 -1.26; Si -2.17 -0.72 2.26; N -2.11 0.97 2.27; Si 2.97 -0.29 -1.43; Si -0.90 -3.02 1.07; Si 2.66 -1.61 1.35; N 0.37 2.87 -1.80; N 2.14 0.64 -2.59; N 1.66 -1.32 2.70; N 0.28 -3.45 -0.14; Si -0.04 -1.73 3.03; N -2.86 2.02 -0.11; Si 0.20 3.57 -0.26; Si -0.50 -3.16 -1.64"}, "highest_top": {"distance_from_the_lowest_site_Å": 3.3, "film's_bonds_changed_since_then": {"broken": {"Si–N": 1}, "made": {"Si–N": 1}}, "neighbours_Å": "N 1.98, N 2.09, N 2.26, Si 2.39, Si 2.42, N 2.42", "guest's_Bader_charge_e": 0.68, "cell's_moment_μB": 2.0, "guest's_Hirshfeld_moment_μB": 1.79, "highest_filled_level": {"over_the_film's_valence_edge_eV": 0.53, "share_on_the_guest": 0.78}, "lowest_empty_level": {"over_the_film's_valence_edge_eV": 2.68, "share_on_the_guest": 0.65}, "film's_strain_energy_eV": 0.78, "atoms_within_3.6_Å_of_the_guest_xyz": "N -0.48 0.24 1.90; N 1.34 -1.34 -0.90; N -1.67 -1.49 0.37; Si 1.36 0.07 -1.97; Si -0.22 -2.37 -0.45; N 0.02 1.28 -2.06; Si -0.28 1.97 1.66; Si -2.34 -0.62 -1.06; N -1.16 -1.51 -2.03; Si -1.85 -0.77 2.03; Si 1.05 0.13 2.70; N 0.42 2.86 0.29; N 2.36 -0.47 1.81; Si 0.90 2.60 -1.34; N -2.79 1.17 -0.71; N 0.70 -2.79 1.23; N 2.36 1.44 -1.49; N 1.11 1.82 2.70; Si 2.29 -2.17 1.50"}, "hops": [{"top_eV": 2.38, "neighbours_at_the_top_Å": "N 1.98, N 2.09, N 2.26, Si 2.39, Si 2.42, N 2.42", "next_site_eV": 0.67, "neighbours_there_Å": "N 1.89, N 2.00, Si 2.18, N 2.26, N 2.44", "guest_moves_Å": 5.7, "film's_largest_move_Å": 1.0, "lesser_sites_passed": 4}, {"top_eV": 2.22, "neighbours_at_the_top_Å": "N 1.87, N 1.89, N 2.30", "next_site_eV": 0.61, "neighbours_there_Å": "N 1.87, N 1.98, N 2.15, Si 2.48", "guest_moves_Å": 3.9, "film's_largest_move_Å": 0.5, "lesser_sites_passed": 1}, {"top_eV": 1.83, "neighbours_at_the_top_Å": "N 2.03, N 2.12, N 2.16, Si 2.23, N 2.51, Si 2.56", "next_site_eV": 1.24, "neighbours_there_Å": "N 2.01, N 2.03, N 2.10, N 2.25, N 2.34, Si 2.41, Si 2.48", "guest_moves_Å": 2.8, "film's_largest_move_Å": 0.5}, {"top_eV": 1.98, "neighbours_at_the_top_Å": "N 1.97, N 1.99, N 2.00, N 2.15, Si 2.28", "next_site_eV": 1.23, "neighbours_there_Å": "N 1.89, N 2.08, N 2.19, N 2.21, Si 2.35, Si 2.45", "guest_moves_Å": 1.7, "film's_largest_move_Å": 1.7, "lesser_sites_passed": 2}, {"top_eV": 2.23, "neighbours_at_the_top_Å": "N 1.94, N 2.22, N 2.45, N 2.49, Si 2.66", "next_site_eV": 1.4, "neighbours_there_Å": "N 1.90, N 2.01, N 2.24, N 2.36", "guest_moves_Å": 2.9, "film's_largest_move_Å": 0.2, "lesser_sites_passed": 2}, {"top_eV": 1.93, "neighbours_at_the_top_Å": "N 2.04, N 2.10, N 2.29, Si 2.34, N 2.42", "next_site_eV": 1.85, "neighbours_there_Å": "N 2.17, N 2.20, N 2.20, Si 2.33, N 2.34, N 2.46, Si 2.50", "guest_moves_Å": 1.2, "film's_largest_move_Å": 0.1}], "film's_bonds_changed_at_the_end": {"broken": {"Si–N": 3}, "made": {"Si–N": 3}}, "lasting_change_in_the_film_eV": 0.59}}, "cell 3": {"search": "226 pulls and 19 bands met 55 sites and 10 converged saddles, in 5,656 force calls, of which the last 3,820 gained little or nothing.", "barrier_eV": {"r²SCAN": 2.51, "r²SCAN+rVV10": 2.57, "PBEsol": 2.15, "HSE06": 2.61, "DD-PBE0": 2.61}, "r²SCAN": {"lowest_site": {"film's_bonds_changed": "none", "neighbours_Å": "N 2.01, N 2.13, N 2.27", "guest's_Bader_charge_e": 0.72, "cell's_moment_μB": 2.0, "guest's_Hirshfeld_moment_μB": 1.9, "highest_filled_level": {"over_the_film's_valence_edge_eV": 0.7, "share_on_the_guest": 0.81}, "film's_strain_energy_eV": 0.45, "atoms_within_3.6_Å_of_the_guest_xyz": "N 1.27 -0.66 1.40; N -0.75 0.39 -1.95; N -2.23 -0.44 0.08; Si 0.01 -0.86 2.46; N 1.34 -1.41 -1.85; Si -1.80 -2.01 -0.01; Si -0.26 -1.28 -2.36; Si 0.44 1.58 -2.38; N -0.91 0.59 2.69; N -0.77 -2.38 1.59; N -1.16 -2.46 -1.56; N 1.80 2.25 -1.73; Si -3.42 0.69 -0.09; Si 2.55 -1.74 1.76; Si -2.03 1.32 -2.66"}, "highest_top": {"distance_from_the_lowest_site_Å": 2.5, "film's_bonds_changed_since_then": {"broken": {"Si–N": 1}}, "neighbours_Å": "N 1.98, N 1.98, N 1.99, Si 2.18, Si 2.29, N 2.44", "guest's_Bader_charge_e": 0.54, "cell's_moment_μB": 2.0, "guest's_Hirshfeld_moment_μB": 1.7, "highest_filled_level": {"over_the_film's_valence_edge_eV": 0.06, "share_on_the_guest": 0.62}, "lowest_empty_level": {"over_the_film's_valence_edge_eV": 1.43, "share_on_the_guest": 0.67}, "film's_strain_energy_eV": 1.8, "atoms_within_3.6_Å_of_the_guest_xyz": "N 0.70 1.50 1.09; N -0.91 0.12 -1.75; N 0.71 -1.77 -0.54; Si 1.94 0.27 0.95; Si -1.16 1.68 1.03; Si -0.37 -1.42 -1.94; N -2.16 0.16 1.11; Si -1.71 -1.40 1.86; N -1.61 2.45 -0.44; N -0.40 -0.85 2.82; Si -1.92 1.43 -1.85; N 3.05 0.23 -0.22; Si -0.39 -3.10 -0.19; N 2.39 -0.43 2.44; N -1.45 -2.94 1.13; N -1.25 -2.84 -1.63"}, "hops": [{"top_eV": 2.51, "neighbours_at_the_top_Å": "N 1.98, N 1.98, N 1.99, Si 2.18, Si 2.29, N 2.44", "next_site_eV": 2.13, "neighbours_there_Å": "N 1.96, N 2.04, N 2.13, N 2.14, Si 2.25, Si 2.29, Si 2.43, N 2.57", "guest_moves_Å": 2.9, "film's_largest_move_Å": 0.5, "lesser_sites_passed": 1}, {"top_eV": 2.35, "top_is": "the highest point of a pull or a band, as no saddle converged", "neighbours_at_the_top_Å": "N 1.90, N 2.06, Si 2.12, N 2.20, N 2.24, N 2.42, Si 2.48", "next_site_eV": 0.6, "neighbours_there_Å": "N 2.03, N 2.12, N 2.22, N 2.22, N 2.45", "guest_moves_Å": 2.4, "film's_largest_move_Å": 0.4}, {"top_eV": 1.8, "neighbours_at_the_top_Å": "N 2.14, N 2.28, Si 2.29, N 2.35, N 2.42", "next_site_eV": 0.81, "neighbours_there_Å": "N 2.13, N 2.17, N 2.17, N 2.29, Si 2.42", "guest_moves_Å": 3.4, "film's_largest_move_Å": 0.2}, {"top_eV": 2.4, "neighbours_at_the_top_Å": "N 1.97, N 2.08, N 2.21, N 2.21, Si 2.25, Si 2.56", "next_site_eV": 2.25, "neighbours_there_Å": "N 2.05, N 2.14, N 2.15, N 2.25, Si 2.25, N 2.32, Si 2.43", "guest_moves_Å": 2.7, "film's_largest_move_Å": 0.2, "lesser_sites_passed": 1}], "film's_bonds_changed_at_the_end": "none", "lasting_change_in_the_film_eV": 0.0}}, "cell 4": {"search": "4 paths that a learned potential proposed, 367 pulls (20 of them drawing together atoms of the film that had lost a bond) and 13 bands met 112 sites and 29 converged saddles, in 10,674 force calls, of which the last 7,382 gained little or nothing.", "barrier_eV": {"r²SCAN": 3.34, "r²SCAN+rVV10": 3.33, "PBEsol": 2.91, "HSE06": 3.27, "DD-PBE0": 3.26}, "r²SCAN": {"lowest_site": {"film's_bonds_changed": {"broken": {"Si–N": 2}, "made": {"Si–N": 1}}, "neighbours_Å": "N 1.91, N 2.15, N 2.19, Si 2.36, N 2.53", "guest's_Bader_charge_e": 0.77, "cell's_moment_μB": 2.0, "guest's_Hirshfeld_moment_μB": 1.94, "lowest_empty_level": {"over_the_film's_valence_edge_eV": 1.53, "share_on_the_guest": 0.62}, "film's_strain_energy_eV": 1.99, "atoms_within_3.6_Å_of_the_guest_xyz": "N 0.01 -1.10 1.56; N 1.73 1.26 0.14; N 0.12 1.04 -1.92; Si -2.13 1.02 0.03; N 1.01 -2.22 -0.66; N -1.39 1.65 1.44; Si 0.94 2.37 -0.96; Si 0.32 -2.62 0.88; Si 1.16 -0.02 -2.92; Si 0.85 -0.62 2.97; Si 2.14 1.75 1.72; N -2.23 2.16 -1.21; Si -1.34 1.81 -2.65; N 2.32 0.29 2.59; Si 3.08 1.24 -1.09; Si -0.41 3.16 1.45; N 2.75 -0.01 -2.20; N -0.10 3.51 -0.22; Si 0.29 -2.80 -2.13; Si -1.78 0.84 2.94"}, "highest_top": {"distance_from_the_lowest_site_Å": 7.4, "film's_bonds_changed_since_then": {"broken": {"Si–N": 2}, "made": {"Si–N": 2}}, "neighbours_Å": "N 2.05, N 2.05, N 2.34, Si 2.36, N 2.42, N 2.42, Si 2.55", "guest's_Bader_charge_e": 0.66, "cell's_moment_μB": 2.0, "guest's_Hirshfeld_moment_μB": 1.79, "highest_filled_level": {"over_the_film's_valence_edge_eV": -0.31, "share_on_the_guest": 0.82}, "film's_strain_energy_eV": 1.98, "atoms_within_3.6_Å_of_the_guest_xyz": "N -0.73 -0.31 1.89; N 1.26 0.07 -1.62; N 0.23 2.10 1.02; Si 0.41 -1.54 1.74; N -2.23 0.91 -0.16; N -0.54 -2.19 -0.88; Si 0.39 -1.42 -1.99; Si -1.12 2.28 -0.15; N 1.99 -1.13 1.20; Si 0.07 1.08 2.51; Si 0.27 1.17 -2.62; N -0.34 2.52 -1.73; Si -2.22 -2.02 -0.86; Si -2.89 -0.06 1.23; Si 3.00 0.08 -1.40; N -0.47 -0.46 -3.28; Si 2.92 0.27 1.66; N -2.77 -1.79 0.74; N 1.75 0.90 2.79"}, "hops": [{"top_eV": 0.57, "neighbours_at_the_top_Å": "N 1.98, N 2.16, N 2.24, N 2.31", "next_site_eV": 0.33, "neighbours_there_Å": "N 1.98, N 2.11, N 2.28, N 2.31", "guest_moves_Å": 0.3, "film's_largest_move_Å": 1.0}, {"top_eV": 1.49, "neighbours_at_the_top_Å": "N 2.00, N 2.15, N 2.26, Si 2.54", "next_site_eV": 1.06, "neighbours_there_Å": "N 1.99, N 2.02, N 2.22, N 2.40, Si 2.56", "guest_moves_Å": 3.6, "film's_largest_move_Å": 0.2, "lesser_sites_passed": 1}, {"top_eV": 2.91, "neighbours_at_the_top_Å": "N 1.99, N 2.00, N 2.19, N 2.29, Si 2.37", "next_site_eV": 2.59, "neighbours_there_Å": "N 2.06, N 2.11, N 2.17, N 2.19, N 2.30, Si 2.32, Si 2.34", "guest_moves_Å": 3.8, "film's_largest_move_Å": 0.1, "lesser_sites_passed": 2}, {"top_eV": 2.79, "neighbours_at_the_top_Å": "N 2.06, N 2.11, N 2.16, N 2.18, N 2.32, Si 2.32, Si 2.35", "next_site_eV": 2.33, "neighbours_there_Å": "N 2.07, N 2.11, N 2.16, N 2.17, Si 2.32, N 2.33, Si 2.35", "guest_moves_Å": 0.0, "film's_largest_move_Å": 0.9}, {"top_eV": 3.34, "neighbours_at_the_top_Å": "N 2.05, N 2.05, N 2.34, Si 2.36, N 2.42, N 2.42, Si 2.55", "next_site_eV": 2.59, "neighbours_there_Å": "N 2.00, N 2.04, N 2.45, N 2.48, Si 2.69", "guest_moves_Å": 0.5, "film's_largest_move_Å": 1.2}, {"top_eV": 3.15, "neighbours_at_the_top_Å": "N 2.15, N 2.15, N 2.20, N 2.29, Si 2.35, Si 2.51", "next_site_eV": 2.48, "neighbours_there_Å": "N 2.12, N 2.17, N 2.17, N 2.21, N 2.26, Si 2.28", "guest_moves_Å": 3.8, "film's_largest_move_Å": 0.6, "lesser_sites_passed": 4}], "film's_bonds_changed_at_the_end": {"broken": {"Si–N": 5}, "made": {"Si–N": 5}}, "lasting_change_in_the_film_eV": 0.78}}}, "doubts": ["Some of these results are doubtful; see the notes after them."], "notes_on_the_results": {"doubts": ["At the lowest site in cell 2, the guest binds to or undoes a flaw of the cell's own (N with 2 bonds, N with 4 bonds), which may hold some of the charge, and may be rarer in a real film.", "In cell 2 the guest leaves the film damaged, so a lower way probably exists, which may be a collective one.", "At the lowest site in cell 3, the guest binds to or undoes a flaw of the cell's own (N with 2 bonds), which may hold some of the charge, and may be rarer in a real film.", "At the lowest site in cell 4, the guest binds to or undoes a flaw of the cell's own (N with 2 bonds, N with 4 bonds), which may hold some of the charge, and may be rarer in a real film.", "In cell 4 the guest leaves the film damaged, so a lower way probably exists, which may be a collective one.", "In the single step over the highest top in cell 4, one of the film's atoms moves 1.2 Å, and the guest only 0.5 Å. That may be what frees the guest, or a lower chain may avoid it."]}, "run_times": ["further relaxations at one charge, in r²SCAN at the searches' cutoff, in our DFT code, 3 runs (113 atoms): 109 to 139 s each on one H200.", "a stretch of the search for hops, in r²SCAN at the searches' cutoff, in our DFT code, 6 runs (113 atoms): 874 to 2,394 s each on one H200.", "bands that could complete a lower chain, in r²SCAN at the searches' cutoff, in our DFT code, 4 runs (113 atoms): 60 to 129 s each on one H100.", "single points in r²SCAN, with the search for lower states, in our DFT code, 15 runs (112 to 113 atoms): 52 to 723 s each on 8 vCPUs (AMD EPYC, AMD EPYC 9755).", "single points in r²SCAN, then r²SCAN+rVV10, then PBEsol, with the search for lower states, in our DFT code, 11 runs (113 atoms): 150 to 259 s each on 8 vCPUs (AMD EPYC, AMD EPYC 9755).", "single points in HSE06, then DD-PBE0, with the search for lower states, in our DFT code, 8 runs (113 atoms): 26 to 40 s each on one H200.", "relaxations of the film with the guest taken out, in r²SCAN at the searches' cutoff, in our DFT code, 5 runs (112 atoms): 72 to 132 s each on 4 vCPUs (AMD EPYC, AMD EPYC 9755).", "searches for saddles and their ends with a learned potential, and not DFT, 6 runs (113 atoms): 121 to 350 s each on one shared H100.", "saddles from proposed paths, in r²SCAN at the searches' cutoff, in our DFT code, 2 runs (113 atoms): 134 to 211 s each on one H200.", "a stretch of the search for hops, in r²SCAN at the searches' cutoff, in our DFT code, 2 runs (113 atoms): 855 to 3,084 s each on one H100.", "saddles from proposed paths, in r²SCAN at the searches' cutoff, in our DFT code (113 atoms): 518 s on one H100.", "single points in HSE06, then DD-PBE0, with the search for lower states, in our DFT code, 3 runs (113 atoms): 27 to 38 s each on one H100.", "further relaxations at one charge, in r²SCAN at the searches' cutoff, in our DFT code (113 atoms): 121 s on one H100."]}